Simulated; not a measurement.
{"formula": "Tl3Ac2NpSe6", "space_group": "C2/m", "property": "altermagnetism and spin splitting", "method": {"name": "r²SCAN+rVV10", "program": "dft", "known_error": "Its classing of a given order agreed with a second analysis for all 137 antiferromagnets in our tests, so it is as sure as the calculated order and structure."}, "notes": ["These values belong to the calculated collinear order, which may well not be the real one, and another order would have others.", "The values leave out spin–orbit coupling.", "The remaining notes are on the crystal's structure and ground state.", "A partly filled 5f shell has several states in r²SCAN, and a calculation can end in one that is up to 0.1 eV per atom above the lowest, with another gap and another ranking of the magnetic orders.", "The moments on neptunium are the spins alone, without the orbital moment, which opposes the spin and is usually as large or larger. The real moments on neptunium, and their order, may be quite different, or they may vanish.", "r²SCAN puts the filled 5f levels of neptunium too high and the empty ones too low, so the real gap may be much wider than r²SCAN's.", "With spin–orbit coupling a gap in r²SCAN+rVV10 is usually too narrow, so it needn't be nearer the real one than the gap without.", "r²SCAN+rVV10 can choose the wrong magnetic order, or give one to a crystal that really has none."], "caution": "The crystal's structure or ground state is in some doubt; see the notes after the results.", "values": {"is_altermagnet": false, "largest_spin_moment_within_a_sphere_μB": 3.73}, "structure": {"cell": {"a": 7.718, "b": 13.356, "c": 8.006, "beta": 108.71}, "sites": [["Tl", "2a", 0, 0, 0], ["Tl", "4g", 0, 0.3325, 0], ["Ac", "4h", 0, 0.1666, 0.5], ["Np", "2d", 0, 0.5, 0.5], ["Se", "4i", 0.2535, 0, 0.7199], ["Se", "8j", 0.232, 0.3402, 0.7163]], "relaxed_in": "r²SCAN+rVV10", "starting_structure": "a calculated one from the Alexandria database"}, "ground_state": {"method": "r²SCAN+rVV10", "program": "dft", "energy_above_hull_meV_per_atom": 25, "magnetic_order": "antiferromagnetic"}, "notes_on_the_results": {"notes": ["In the calculated order, spins are opposed in 2/3 of the Np–Np pairs at 7.71 Å and in all at 8.01 Å. The real crystal's pattern can be another.", "It isn't an altermagnet, since a translation takes one spin's atoms to the other's, which makes the two spins' bands the same at every k-point. None of the orders that were searched is one.", "The remaining notes are on the crystal's structure and ground state.", "The spins lie 7.7 Å or more apart and hardly couple, so they would be paramagnetic at all but the lowest temperatures.", "The ground state's band edges weren't searched for again with spin–orbit coupling, so its gap with that may be too wide."]}}